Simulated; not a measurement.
{"formula": "Pd3AuSb8", "space_group": "R-3", "property": "Mössbauer parameters", "of": {"nucleus": "121Sb"}, "method": {"name": "r²SCAN", "program": "dft", "known_error": "In our tests its isomer shifts missed 16 measured ones by 0.5 mm/s on average, and its quadrupole couplings missed 83 measured ones of various elements, three of them Sb's, by 10% in the median."}, "notes": ["The parameters are for atoms at rest. Velocities are for the γ ray of 37.13 keV. The coupling is eQVzz, for the ground level's tabulated quadrupole moment Q of −543 mb (Stone, IAEA, INDC(NDS)-0833, 2021). A site's number counts its element's sites in the structure's order.", "The isomer shift is against InSb, from the density at the nucleus by a straight line that is fitted to the measured shifts of 16 sites. In our tests that line put InSb itself at +0.47 mm/s, and not at zero. How well it ranks similar crystals hasn't been tested.", "Spin–orbit coupling is left out, which can move the gradients at and beside Au and Sb. In our tests it moved some heavy elements' by next to nothing, and Bi's in Bi₂Se₃ by over half."], "structure": {"cell": {"a": 9.287, "c": 11.389}, "sites": [["Pd", "9d", 0.5, 0, 0.5], ["Au", "3b", 0, 0, 0.5], ["Sb", "6c", 0, 0, 0.1255], ["Sb", "18f", 0.0012, 0.2565, 0.6277]], "relaxed_in": "r²SCAN", "starting_structure": "a calculated one from the Materials Project"}, "values": {"sites": {"Sb1": {"isomer_shift_mm_per_s": -1.19, "quadrupole_coupling_mm_per_s": -2.07, "Vzz_1e21_V_per_m2": 4.73, "asymmetry": 0, "Vzz_axis": "along c (towards a neighbouring Sb)"}, "Sb2": {"isomer_shift_mm_per_s": -1.36, "quadrupole_coupling_mm_per_s": 3.16, "Vzz_1e21_V_per_m2": -7.2, "asymmetry": 0.64, "Vzz_axis": "at 29° to its shortest bond (to Pd)"}}, "mean_isomer_shift_mm_per_s": -1.31}, "ground_state": {"method": "r²SCAN", "program": "dft", "energy_above_hull_meV_per_atom": 0, "magnetic_order": "none"}, "notes_on_the_results": {"notes": ["By Löwdin's projections, Sb1's valence shell holds 1.73 s and 3.27 p electrons, of which the p orbital along the axis of Vzz holds 1.01 electrons, and the two across it 1.13 each on average; Sb2's valence shell holds 1.75 s and 3.29 p electrons, of which the p orbital along the axis of Vzz holds 1.15 electrons, and the two across it 1.07 each on average. These counts move charge from anions to cations, so they compare only between sites with like neighbours, and to about 0.03 electron. In our tests an imbalance of under 0.2 electron followed the gradient poorly. In a few test crystals an s electron was worth about −19 mm/s of shift, and a p electron +1."]}, "run_times": {"this_property": ["r²SCAN single point with electric field gradients, 2 runs (12 atoms): 13 s (324 k-points) and 17 s (686 k-points) on 16 vCPUs (AMD EPYC).", "r²SCAN single point (12 atoms, 324 k-points): 15 s on 16 vCPUs (AMD EPYC).", "Together these used 12 vCPU-minutes."]}}